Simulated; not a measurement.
{"formula": "SrLaCuTe3", "space_group": "Pnma", "property": "orbital make-up of the electronic states", "method": {"name": "r²SCAN+rVV10, with Löwdin's projections of the states", "program": "our DFT code", "known_error": "In our tests on 61 crystals, our DFT code and VASP agreed within 0.05 eV on a centre and 1 point on a share nine times in ten, but another choice of orbitals often changes a share by 10 to 60% of itself, and typically moves a centre by 0.1 eV, or by 0.3 for an early metal's d and 0.7 for a metal's p."}, "notes": ["Our DFT code projects the states on free atoms' orbitals, made orthogonal by Löwdin's method, and our own script averages over energy, so counts and shares are approximate.", "A shell's centre is the mean energy of the middle 80% of its filled states, over all its element's atoms, and its marks are the means around their 10% and 90% points. Its count includes its share of the bonds, so a formally empty shell has one too.", "Energies are from the valence-band top, and states are counted down to −12 eV, or −17 for La 5d, Te 5s and Te 5p. A shell may have gaps between its marks, so its centre is a mean and needn't be a level. Weight in a distant band can pull a mark far out, and the centre too.", "The shares of the highest filled and the lowest empty state are means over any states that are degenerate with them. Those within 0.3 eV can differ, since a flatter band nearby can outweigh that state.", "The rest of the states lies in shells that aren't named, such as most elements' outer s, or in no orbital, as between the atoms. Most metals' empty p shells aren't projected on, so their neighbours' counts and shares take in part of that weight.", "The empty d shell of Sr is projected on for the shares, and not for the counts.", "The d shells of Sr and La are wide enough to take in part of the neighbours' states, so their weight in the filled states can be too high.", "The f shell of La is empty in the free atom, so its count is mixed in from other states, and its weight in the filled states depends much on the projection.", "These states are calculated without spin–orbit coupling, which would split Te 5p.", "The remaining notes are on the crystal's structure and ground state.", "r²SCAN+rVV10 puts Cu's and Ag's filled d levels too high, so such a compound's gap is typically 0.6 to 1.1 eV too narrow, and can close.", "With spin–orbit coupling a gap in r²SCAN+rVV10 is usually too narrow, so it needn't be nearer the real one than the gap without."], "caution": "The crystal's structure or ground state is in some doubt; see the notes after the results.", "values": {"filled_shells": {"La 5d": {"electrons_per_atom": 2.0, "centre_eV": null, "lower_mark_eV": null, "upper_mark_eV": -0.9}, "La 4f": {"electrons_per_atom": 0.2, "centre_eV": -1.26, "lower_mark_eV": -3.9, "upper_mark_eV": -0.3}, "Cu 3d": {"electrons_per_atom": 9.8, "centre_eV": -1.92, "lower_mark_eV": -2.9, "upper_mark_eV": -0.8}, "Te 5s": {"electrons_per_atom": 1.7, "centre_eV": -10.65, "lower_mark_eV": -11.1, "upper_mark_eV": -9.3}, "Te 5p": {"electrons_per_atom": 4.9, "centre_eV": -2.26, "lower_mark_eV": -3.8, "upper_mark_eV": -0.7}}, "shares_within_0.3_eV_of_the_valence_band_top_percent": {"Te 5p": 62, "Cu 3d": 26, "La 4f": 5, "La 5d": 3, "Sr 4d": 2, "the rest": 2}, "shares_within_0.3_eV_of_the_conduction_band_bottom_percent": {"La 5d": 59, "Sr 4d": 23, "Te 5p": 7, "Cu 3d": 3, "La 4f": 2, "the rest": 6}, "shares_of_the_highest_filled_state_percent": {"Te 5p": 67, "Cu 3d": 22, "La 4f": 6, "Sr 4d": 2, "La 5d": 1, "Te 5s": 1, "the rest": 1}, "shares_of_the_lowest_empty_state_percent": {"La 5d": 59, "Sr 4d": 25, "Te 5p": 6, "Cu 3d": 4, "the rest": 5}}, "structure": {"cell": {"a": 11.88, "b": 4.427, "c": 14.418}, "sites": [["Sr", "4c", 0.2165, 0.25, -0.0004], ["La", "4c", 0.4812, 0.25, 0.2375], ["Cu", "4c", 0.2639, 0.25, 0.7201], ["Te", "4c", 0.102, 0.25, 0.5962], ["Te", "4c", 0.2376, 0.25, 0.3274], ["Te", "4c", 0.4458, 0.25, 0.6129]], "relaxed_in": "r²SCAN+rVV10", "starting_structure": "a calculated one from the Open Quantum Materials Database"}, "ground_state": {"method": "r²SCAN+rVV10", "program": "our DFT code", "energy_above_hull_meV_per_atom": 37, "magnetic_order": "none"}, "notes_on_the_results": {"notes": ["Part of La 5d lies far down, among the s bands, which pull its lower mark down to −9.2 eV, and can pull its centre too, which comes out at −2.87 eV, so neither is given as a value.", "The remaining notes are on the crystal's structure and ground state.", "The ground state's band edges weren't searched for again with spin–orbit coupling, so its gap with that may be too wide."]}, "run_times": {"this_property": ["Our DFT code, r²SCAN+rVV10 single point with density of states, 2 runs (24 atoms, 54 k-points, 260-point k-mesh for the density of states): 78 s to 2.4 min each on 16 vCPUs.", "Of these, the runs added for the analysis of the shells (methods run: r²SCAN+rVV10) used 21 vCPU-minutes.", "Of these, the runs added for the analysis of the band edges (methods run: r²SCAN+rVV10) used 39 vCPU-minutes.", "A calculation may also rest on runs that weren't added for it."]}}